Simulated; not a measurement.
{"formula": "SnSiSe3", "space_group": "P2_1/c", "property": "point defect", "of": {"defect": "Sn on Se's site", "site": ["Se", "4e", 0.5102, 0.7237, 0.8065]}, "method": {"name": "DD-RSH-CAM supercell at one k-point, with the atoms held where r²SCAN+rVV10 left them after a search in PBEsol, and corrected for its size", "program": "VASP 6.6.1, with our DFT code for the band gap and the permittivities, and pydefect 0.10.1 for the correction"}, "notes": ["Charges from +2 to −2 were calculated, in a supercell of 60 atoms whose images lie 10.9 Å apart. There, at one mean-value k-point, away from Γ, VASP relaxed 18 defect structures with PBEsol, and then, with r²SCAN+rVV10, the best at each charge that the defect held. A relaxation stops, often at its first step in the second functional, once it is predicted to gain under 4 meV more in the first or 8 meV in the second, and that gain is counted. One that runs out of steps may have up to 50 meV left. The size correction (after Kumagai and Oba) uses a static permittivity of 9 to 29 by axis. Of three sites it is on the one that is lowest at a charge of −2, by 0.50 and 0.67 eV in PBEsol. Its other charges were started only there, and on another site its levels may differ.", "VASP then ran DD-RSH-CAM on six of the defect's structures and on the perfect cell, with the atoms held. Those are the states that were stable in r²SCAN or might become so, and the hybrid hasn't tested any other charge. The valence-band top is the perfect cell's highest level, moved by r²SCAN's step from its k-point to the true top, and the gap of 2.4 eV is DD-RSH-CAM's by our DFT code. These values leave out spin–orbit coupling, which narrows the ground state's gap by 0.04 eV. DD-RSH-CAM's share of exact exchange falls from 100% at short range to 13% at long range, which is the inverse of the crystal's electronic permittivity, and is half way between at 0.4 Å.", "Only the nearest neighbours are listed, so longer bonds may be left out.", "The remaining notes are on the crystal's structure and ground state.", "The gap in r²SCAN+rVV10 is typically 20 to 30% too narrow, by our tests."], "caution": "Some of these results are doubtful; see the notes after them.", "structure": {"cell": {"a": 7.502, "b": 10.893, "c": 7.007, "beta": 105.83}, "sites": [["Sn", "4e", 0.1307, 0.0617, 0.2821], ["Si", "4e", 0.3125, 0.7151, 0.4887], ["Se", "4e", 0.0481, 0.6756, 0.9072], ["Se", "4e", 0.23, 0.5156, 0.4224], ["Se", "4e", 0.5102, 0.7237, 0.8065]], "relaxed_in": "r²SCAN+rVV10", "starting_structure": "a calculated one from the Alexandria database"}, "values": {"host_band_gap_eV": 2.39, "stable_charges": [1, 0, -1, -2], "further_charges_may_be_stable": true, "transition_levels": [{"charges": "+1/0", "above_valence_band_eV": 0.48, "below_conduction_band_eV": 1.9}, {"charges": "0/-1", "above_valence_band_eV": 1.41, "below_conduction_band_eV": 0.97}, {"charges": "-1/-2", "above_valence_band_eV": 1.44, "below_conduction_band_eV": 0.94}]}, "ground_state": {"method": "r²SCAN+rVV10", "program": "our DFT code", "energy_above_hull_meV_per_atom": 10, "magnetic_order": "none"}, "notes_on_the_results": {"notes": ["A charge of +2 isn't counted, since its last carriers may belong to the host, and stay near the defect only in so small a cell. But it may be a real state of the defect.", "As the Fermi level rises through the gap, the defect's charge seems to go from +2 to +1, then 0, then −1, then −2. (+2/+1) isn't settled, and came out 0.24 eV above the valence-band top and 2.14 eV below the conduction-band bottom. (+1/0) lies 0.48 eV above the valence-band top and 1.90 eV below the conduction-band bottom. (0/−1) lies 1.41 eV above the valence-band top and 0.97 eV below the conduction-band bottom. (−1/−2) lies 1.44 eV above the valence-band top and 0.94 eV below the conduction-band bottom.", "Counting from the valence-band top, the study from r²SCAN+rVV10's energies, in HSE06's gap of 2.2 eV, has (+1/0) at 0.33 eV; (0/−1) at 1.10 eV; (−1/−2) at 1.14 eV. That puts (+1/0) 1.88 eV, (0/−1) 1.11 eV and (−1/−2) 1.07 eV below HSE06's conduction-band bottom.", "At a charge of −2, it has 2 Si at 2.56 to 2.59 Å and 3 Sn at 3.15 to 3.30 Å, where Se had 2 Si at 2.31 Å, and lies 0.5 Å off the site, and one Sn atom has moved 1.0 Å towards the defect's site. At a charge of −1, with one unpaired electron and 52% of the atoms' spin on one Sn, it has 2 Si at 2.59 Å and 2 Sn at 3.27 to 3.37 Å, where Se had 2 Si at 2.31 Å, and lies 0.5 Å off the site. At a charge of 0, it has 2 Si at 2.63 Å and 1 Sn at 3.29 Å, where Se had 2 Si at 2.31 Å, and lies 0.6 Å off the site. At a charge of +1, with one unpaired electron and 30% of the atoms' spin on one Sn, it has 2 Si at 2.65 Å and 1 Sn at 3.31 Å, where Se had 2 Si at 2.31 Å, and lies 0.5 Å off the site. At a charge of +2, it has 2 Si at 2.67 Å and 2 Sn at 3.30 to 3.50 Å, where Se had 2 Si at 2.31 Å, and lies 0.5 Å off the site.", "That near the valence-band top, and at so high a charge, (+2/+1) may not lie in the gap at all, given the error of the correction for the cell's size.", "The charge −1 is stable by only 0.02 eV, which is within this method's error, so it may not be stable at all."], "on_the_method": {"known_error": "This sort of defect wasn't checked systematically, but donors' levels deeper than 0.1 eV were 0.4 eV from measured ones on average, and anion vacancies' 0.2 eV."}}, "run_times": {"this_property": ["Our DFT code, r²SCAN DFPT permittivity and Born charges with their ground state (20 atoms, 36 k-points, further k-points of its own for the field's response): 4.3 min on 16 vCPUs (Intel Xeon).", "Our DFT code, RPA@r²SCAN dielectric matrix at one q-point with its ground state (20 atoms, 2 k-points, 2,298 empty bands, 100 eV screening cutoff): 2.2 min on 16 vCPUs (Intel Xeon).", "Our DFT code, DD-RSH-CAM single point (20 atoms, 20 k-points): 3.0 min on 32 vCPUs (Intel Xeon).", "Our DFT code, DD-RSH-CAM's screened stand-in single point with band energies (20 atoms, 20 k-points, bands at 4 k-points): 5.0 min on 32 vCPUs (Intel Xeon).", "Our DFT code, r²SCAN single point (20 atoms, 20 k-points): 14 s on 4 vCPUs (AMD EPYC).", "Our DFT code, r²SCAN single point (20 atoms, 90 k-points): 15 s on 16 vCPUs (AMD EPYC).", "Our DFT code, r²SCAN single point with band energies, 6 runs (20 atoms): from 10 s (20 k-points, bands at 15 k-points) to 21 s (20 k-points, bands at 62 k-points) on 16 vCPUs, summing to 86 s.", "Our DFT code, r²SCAN single point with band energies (20 atoms, 20 k-points, bands at 4 k-points): 18 s on 4 vCPUs (AMD EPYC).", "Our DFT code, HSE06 single point with band energies (20 atoms, 20 k-points, bands at 4 k-points): 3.2 min on 32 vCPUs (Intel Xeon).", "Our DFT code, r²SCAN DFPT Γ-point phonons, permittivity and Born charges with their ground state (20 atoms, 36 k-points, further k-points of its own for the field's response): 4.3 min on 16 vCPUs (Intel Xeon).", "pydefect, finite-size charge corrections, 32 runs: 2 to 6 s each on 4 vCPUs, summing to 80 s.", "Its runs, timed or not, include those on the perfect crystal, and the semilocal search for the defect's structures."]}}